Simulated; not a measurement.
{"formula": "ZnInGaSe2S2", "space_group": "C2", "property": "Bader charges", "method": {"name": "r²SCAN, with Bader's analysis of the density", "program": "our DFT code", "known_error": "In our tests on over 100 crystals, our DFT code's and VASP's mean charges of an element differed by 0.01 e in the median, and by about 0.3 e at most, in perchlorates, where our DFT code's match a calculation with all the electrons."}, "notes": ["A Bader charge is not an oxidation state: in a salt it's usually smaller, and in an alloy it also counts how the atoms share the space.", "Our own script averages the atoms' charges, and gives any maximum of the density on a bond between two like atoms of a non-metal or metalloid to those atoms.", "The remaining notes are on the crystal's structure and ground state.", "The gap in r²SCAN is typically 20 to 30% too narrow, by our tests."], "values": {"mean_charges_e": {"Zn": 0.89, "In": 1.25, "Ga": 1.2, "Se": -0.75, "S": -0.92}, "mean_basin_volumes_Å3": {"Zn": 14.2, "In": 19.8, "Ga": 13.5, "Se": 32.4, "S": 29.3}}, "structure": {"cell": {"a": 7.875, "b": 10.731, "c": 5.643, "beta": 134.23}, "sites": [["Zn", "2a", 0, 0, 0], ["In", "2a", 0, 0.5042, 0], ["Ga", "2b", 0, 0.7602, 0.5], ["Se", "4c", 0.2279, 0.1433, 0.4767], ["S", "4c", 0.2326, 0.8715, 0.9844]], "relaxed_in": "r²SCAN", "starting_structure": "a calculated one from the Open Quantum Materials Database"}, "ground_state": {"method": "r²SCAN", "program": "our DFT code", "energy_above_hull_meV_per_atom": 18, "magnetic_order": "none"}, "run_times": {"this_property": ["Our DFT code, r²SCAN single point with Bader charges (7 atoms, 245 k-points): 25 s on 4 vCPUs (AMD EPYC)."]}}